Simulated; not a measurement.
{"formula": "Mg5Al(OH)13·4H2O", "space_group": "P1", "property": "band gap", "method": {"name": "HSE06, without phonons or spin–orbit coupling, but for the values that name the coupling", "program": "dft", "known_error": "In our tests on crystals other than halides to which it gave 4 to 6 eV, HSE06 missed 14 measured band gaps by 0.4 eV on average, nearly always too narrow, and 28 edges of absorption by as much, either way."}, "notes": ["Coordinates of k are in the reciprocal axes of the conventional cell."], "values": {"band_gap_eV": 4.96, "gap_type": "direct", "valence_top_at": "Γ", "conduction_bottom_at": "Γ", "least_direct_gap_eV": 4.96, "band_gap_with_spin_orbit_eV": 4.96}, "structure": {"cell": {"a": 3.05, "b": 7.621, "c": 16.033, "alpha": 91.52, "beta": 90.14, "gamma": 100.63}, "sites": [["Mg", "1a", 0, 0, 0], ["Mg", "1a", 0.0122, 0.0109, 0.6684], ["Mg", "1a", 0.4958, 0.979, 0.5], ["Mg", "1a", 0.5078, 0.0105, 0.8367], ["Mg", "1a", 0.9915, 0.9742, 0.3324], ["Al", "1a", 0.4912, 0.9839, 0.1657], ["O", "1a", 0.0578, 0.1119, 0.218], ["O", "1a", 0.0633, 0.1258, 0.5516], ["O", "1a", 0.1021, 0.5173, 0.7815], ["O", "1a", 0.071, 0.1492, 0.8962], ["O", "1a", 0.4552, 0.4773, 0.2465], ["O", "1a", 0.4324, 0.8496, 0.2632], ["O", "1a", 0.4398, 0.8627, 0.6135], ["O", "1a", 0.4377, 0.8663, 0.9464], ["O", "1a", 0.5108, 0.459, 0.6267], ["O", "1a", 0.5314, 0.5014, 0.9396], ["O", "1a", 0.5532, 0.1235, 0.0718], ["O", "1a", 0.5561, 0.1136, 0.3855], ["O", "1a", 0.5936, 0.169, 0.7208], ["O", "1a", 0.7184, 0.4986, 0.0966], ["O", "1a", 0.9282, 0.8588, 0.1167], ["O", "1a", 0.9278, 0.8356, 0.4393], ["O", "1a", 0.9468, 0.8805, 0.7777], ["H", "1a", 0.148, 0.2529, 0.5488], ["H", "1a", 0.1485, 0.2409, 0.2248], ["H", "1a", 0.1999, 0.2731, 0.9067], ["H", "1a", 0.2872, 0.5174, 0.732], ["H", "1a", 0.3141, 0.5253, 0.8272], ["H", "1a", 0.4137, 0.7211, 0.2568], ["H", "1a", 0.4237, 0.7396, 0.6261], ["H", "1a", 0.439, 0.74, 0.9417], ["H", "1a", 0.5291, 0.3428, 0.6526], ["H", "1a", 0.5651, 0.4864, 0.1852], ["H", "1a", 0.5904, 0.5006, 0.0022], ["H", "1a", 0.5954, 0.2531, 0.0803], ["H", "1a", 0.6071, 0.2409, 0.3911], ["H", "1a", 0.7291, 0.4715, 0.276], ["H", "1a", 0.7479, 0.273, 0.7518], ["H", "1a", 0.8181, 0.5081, 0.614], ["H", "1a", 0.82, 0.4943, 0.9164], ["H", "1a", 0.853, 0.7268, 0.1093], ["H", "1a", 0.8668, 0.7084, 0.4431], ["H", "1a", 0.9489, 0.7542, 0.778], ["H", "1a", 1.0291, 0.4871, 0.0957]], "relaxed_in": "r²SCAN+rVV10", "starting_structure": "a calculated one from the Alexandria database"}, "ground_state": {"method": "r²SCAN+rVV10", "program": "dft", "energy_above_hull_meV_per_atom": 24, "band_gap_eV": 3.74, "magnetic_order": "none"}, "notes_on_the_results": {"notes": ["The valence bands are as high at the zone-boundary point k = (0, 0.5, 0), to within 0.01 eV.", "Spin–orbit coupling doesn't change the gap in r²SCAN on this structure, and so is taken not to change HSE06's."]}, "run_times": {"this_property": ["HSE06 single point with band energies (44 atoms, 18 k-points, bands at 3 k-points): 43 s on 16 vCPUs (Intel Xeon).", "r²SCAN single point, 2 runs (44 atoms): 7 s (28 k-points) and 47 s (120 k-points) on 16 vCPUs (Intel Xeon).", "r²SCAN single point with band energies, 2 runs (44 atoms, 28 k-points): 17 s (bands at 29 k-points) and 24 s (bands at 99 k-points) on 16 vCPUs (Intel Xeon).", "r²SCAN+SOC single point with band energies (44 atoms, 28 k-points, with a search for the band edges over many further k-points): 3.6 min on 16 vCPUs (Intel Xeon).", "Together these used 95 vCPU-minutes.", "Of these, the runs added for a study of the band edges with spin–orbit coupling (methods run: r²SCAN, r²SCAN+SOC) used 84 vCPU-minutes.", "A calculation may also rest on runs that weren't added for it."]}}